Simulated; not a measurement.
{"formula": "RbAgPb2Br6", "space_group": "R3", "property": "effective masses", "method": {"name": "r²SCAN+rVV10 without spin–orbit coupling or phonons, as the bare bands' conductivity masses, averaged over each edge's carriers at 300 K", "program": "The DFT code and BoltzTraP2 26.3.1", "known_error": "Without spin–orbit coupling, masses in compounds of Tl, Pb, Bi, Po or At can be far off, and in our tests on two lead chalcogenides were about four times the measured ones or more."}, "notes": ["A carrier's mass is the harmonic mean over directions.", "The distance to the next band is the least at one k-point, among the states within 0.1 eV of the edge.", "A density-of-states mass gives the effective density of states at 300 K, and can lie under the conductivity mass where a band isn't parabolic.", "Spin–orbit coupling on its heavy atoms can change the masses markedly.", "Coordinates of k are in the reciprocal axes of the conventional cell.", "The remaining notes are on the crystal's structure and ground state.", "r²SCAN+rVV10 puts Cu's and Ag's filled d levels too high, so such a compound's gap is typically 1 to 2 eV too narrow, and can close.", "With spin–orbit coupling a gap in r²SCAN+rVV10 is usually too narrow, so it needn't be nearer the real one than the gap without."], "values": {"electron_mass_mₑ": 0.72, "electron_masses_by_direction_mₑ": {"in the ab plane": 0.76, "along c": 0.65}, "electron_density_of_states_mass_mₑ": 2.4, "effective_density_of_conduction_states_at_300_K_per_cm3": 9.3e+19, "conduction_bottom_at": "near k = (0.19, −0.15, 0.5)", "distance_to_the_next_conduction_band_eV": 0.07, "hole_mass_mₑ": 1.1, "hole_masses_by_direction_mₑ": {"in the ab plane": 1.6, "along c": 0.68}, "hole_density_of_states_mass_mₑ": 0.98, "effective_density_of_valence_states_at_300_K_per_cm3": 2.4e+19, "valence_top_at": "Γ", "distance_to_the_next_valence_band_eV": 0.19}, "structure": {"cell": {"a": 7.709, "c": 20.451}, "sites": [["Rb", "3a", 0, 0, 0], ["Ag", "3a", 0, 0, 0.4802], ["Pb", "3a", 0, 0, 0.2814], ["Pb", "3a", 0, 0, 0.7948], ["Br", "9b", 0.013, 0.332, 0.5468], ["Br", "9b", 0.0223, 0.607, 0.05]], "relaxed_in": "r²SCAN+rVV10", "starting_structure": "a calculated one from the Alexandria database"}, "ground_state": {"method": "r²SCAN+rVV10", "program": "dft", "energy_above_hull_meV_per_atom": 76, "magnetic_order": "none"}, "run_times": {"this_property": ["r²SCAN+rVV10 single point with band energies, 3 runs (10 atoms, 3×3×3 k-mesh): from 4 s (bands at 1 k-point) to 8 s (bands at 30 k-points) on 4 vCPUs (AMD EPYC), summing to 19 s.", "r²SCAN+rVV10 single point with band energies, 4 runs (10 atoms, 3×3×3 k-mesh): from 9 s (bands at 238 k-points) to 84 s (bands at 320 k-points) on 16 vCPUs, summing to 2.6 min.", "BoltzTraP2, band interpolation and Boltzmann transport (10 atoms, 6 bands, 486 irreducible k-points): 30 s on 4 vCPUs (AMD EPYC).", "Together these used 44 vCPU-minutes."]}}